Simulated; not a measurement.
{"formula": "CdSc2S4", "space_group": "Fd-3m", "property": "Seebeck coefficient against doping and temperature", "of": {"carriers": "electrons"}, "method": {"name": "Boltzmann equation at a constant relaxation time, on HSE06's bands with spin–orbit coupling, as our own script fitted them to its levels and r²SCAN's", "program": "The DFT code and BoltzTraP2 26.3.1", "known_error": "In our only tests with gaps over 1 eV in r²SCAN, on three oxides and TiCoSb, whose gaps reach 2.2 eV, it fell short of all 14 measured coefficients, typically by a third."}, "notes": ["BoltzTraP2 interpolated the bands from 42 k-points that symmetry leaves distinct, and misses further points near the edges by about 1 meV.", "Each mass is that of one parabolic band with as many electrons and the same conductivity or Seebeck coefficient.", "While one sign of carrier conducts, the coefficient depends on how the relaxation time changes with energy, and not on its length. The second set of values has scattering in proportion to the density of states, which in doped crystals missed measurements by more, nearly always falling short, and sometimes had the wrong sign.", "The highest power factor is sought among the dopings of 10¹⁷ to 10²¹ per cm³ that give the coefficient the carriers' own sign, and leave the Fermi level within 0.5 eV of the gap.", "Doping only moves the Fermi level in the static crystal's bands, which is crude at 10²¹ per cm³. Phonon drag and polarons are left out, and whether the crystal can be so doped or so heated isn't calculated.", "The remaining notes are on the crystal's structure and ground state.", "The gap in r²SCAN is typically 20 to 30% too narrow, by our tests."], "caution": "Some of these results are doubtful; see the notes after them.", "structure": {"origin_choice": 2, "cell": {"a": 10.774}, "sites": [["Cd", "8a", 0.125, 0.125, 0.125], ["Sc", "16d", 0.5, 0.5, 0.5], ["S", "32e", 0.2603, 0.2603, 0.2603]], "relaxed_in": "r²SCAN", "starting_structure": "a calculated one from the Materials Project"}, "values": {"net_doping_per_cm3": [1e+18, 1e+19, 1e+20, 1e+21], "seebeck_coefficient_microvolt_per_K": {"300 K": [-341, -159, -46, null], "600 K": [-434, -242, -89, null], "900 K": [-491, -296, -127, null]}, "seebeck_coefficient_with_scattering_by_density_of_states_microvolt_per_K": {"300 K": [-288, -115, -20, null], "600 K": [-377, -188, -45, null], "900 K": [-429, -236, -71, null]}, "conductivity_over_relaxation_time_1e18_per_ohm_m_s": {"300 K": [0.088, 0.85, 7.1, null], "600 K": [0.081, 0.79, 6.8, null], "900 K": [0.074, 0.73, 6.5, null]}, "fermi_level_above_the_conduction_band_bottom_eV": {"300 K": [-0.03, 0.04, 0.23, null], "600 K": [-0.13, 0.0, 0.21, null], "900 K": [-0.25, -0.06, 0.19, null]}, "conductivity_mass_in_electron_masses": {"300 K": [0.32, 0.33, 0.4, null], "600 K": [0.35, 0.36, 0.41, null], "900 K": [0.38, 0.38, 0.43, null]}, "seebeck_mass_in_electron_masses": {"300 K": [0.3, 0.31, 0.33, null], "600 K": [0.31, 0.32, 0.34, null], "900 K": [0.33, 0.33, 0.35, null]}, "highest_power_factor_over_relaxation_time_1e10_W_per_m_K2_s": {"300 K": 2.2, "600 K": 5.9, "900 K": 11}, "doping_at_that_power_factor_per_cm3": {"300 K": 1e+19, "600 K": 4e+19, "900 K": 9e+19}, "seebeck_coefficient_at_that_power_factor_microvolt_per_K": {"300 K": -138, "600 K": -136, "900 K": -136}, "gap_of_these_bands_eV": 1.94}, "ground_state": {"method": "r²SCAN", "program": "dft", "energy_above_hull_meV_per_atom": 0, "magnetic_order": "none"}, "notes_on_the_results": {"notes": ["The bands are r²SCAN's, corrected by a fit to HSE06's own levels at 33 k-points. Near the edges the fit misses a point that is left out of it by about 1 meV, on average.", "The bands have a gap of 1.94 eV, against a gap of 1.33 eV in r²SCAN with spin–orbit coupling.", "Within 0.3 eV of their bottom, the conduction bands have minima at Γ (one valley).", "A null Seebeck coefficient at one doping is where the Fermi level would lie over 0.5 eV beyond the gap, which wasn't calculated."]}, "run_times": {"this_property": ["r²SCAN+SOC single point with band energies, 3 runs (14 atoms, 3×3×3 k-mesh): from 7 s (bands at 10 k-points) to 17 s (bands at 42 k-points) on 16 vCPUs, summing to 36 s.", "r²SCAN+SOC single point with band energies, 2 runs (14 atoms, 3×3×3 k-mesh): 15 s (bands at 3 k-points) and 19 s (bands at 4 k-points) on 4 vCPUs (Intel Xeon).", "Gaussian-process model of a hybrid's correction to the bands, 3 runs: 1 to 2 s each on 4 vCPUs (AMD EPYC), summing to 5 s.", "HSE06+SOC single point with band energies, 2 runs (14 atoms, 16 k-points, light settings): 85 s (bands at 18 k-points) and 3.2 min (bands at 12 k-points) on 16 vCPUs.", "BoltzTraP2, band interpolation and Boltzmann transport (14 atoms, 8 bands, 42 irreducible k-points): 4 s on 4 vCPUs (AMD EPYC).", "BoltzTraP2, band interpolation and search for valleys (14 atoms, 8 bands, 42 irreducible k-points): 4 s on 4 vCPUs (AMD EPYC).", "Together these used 87 vCPU-minutes."]}}